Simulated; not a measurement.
{"formula": "Co3Ti3Te2O16", "space_group": "Cm", "property": "effective masses", "method": {"name": "r²SCAN+U without spin–orbit coupling or phonons, as the bare bands' conductivity masses, averaged over each edge's carriers at 300 K", "program": "The DFT code and BoltzTraP2 26.3.1"}, "notes": ["A carrier's mass is the harmonic mean over directions.", "The distance to the next band is the least at one k-point, among the states within 0.1 eV of the edge.", "A density-of-states mass is that of one band with both spins which would hold as many carriers.", "The moments are held in their order, which a real crystal may have lost at 300 K. Another order, even of nearly the same energy, can halve or double a heavy mass.", "Values are capped at 50 mₑ. A heavier mass is only rough, and the interpolation's noise can make it far too light.", "These masses can depend strongly on the U, and with the same U two codes differed by a quarter in one of our tests. Real carriers in such a crystal may hop as small polarons, which are left out.", "Coordinates of k are in the reciprocal axes of the conventional cell.", "The remaining notes are on the crystal's structure and ground state.", "In our tests on oxides, the gap in r²SCAN with a U missed measured ones by 0.5 eV on average, and was about as often too wide as too narrow.", "r²SCAN+U can choose the wrong magnetic order, or give one to a crystal that really has none."], "caution": "Some of these results are doubtful; see the notes after them.", "structure": {"cell": {"a": 10.445, "b": 5.867, "c": 9.116, "beta": 91.28}, "sites": [["Co", "2a", 0, 0, 0], ["Co", "4b", 0.0836, 0.2543, 0.5032], ["Ti", "2a", 0.3321, 0, 0.518], ["Ti", "4b", 0.2585, 0.2506, 0.0091], ["Te", "2a", 0.5091, 0, 0.7838], ["Te", "2a", 0.845, 0, 0.2879], ["O", "2a", 0.0074, 0, 0.39], ["O", "2a", 0.1639, 0, 0.5942], ["O", "2a", 0.1782, 0, 0.096], ["O", "2a", 0.3553, 0, 0.9067], ["O", "2a", 0.504, 0, 0.4131], ["O", "2a", 0.6452, 0, 0.6377], ["O", "2a", 0.6983, 0, 0.1471], ["O", "2a", 0.8207, 0, 0.9001], ["O", "4b", 0.0893, 0.2657, 0.8956], ["O", "4b", 0.2702, 0.2636, 0.4033], ["O", "4b", 0.4042, 0.2763, 0.1491], ["O", "4b", 0.4234, 0.2135, 0.6512]], "relaxed_in": "r²SCAN+U (U = 2.3 eV on Co and 1.4 eV on Ti)", "starting_structure": "a calculated one from the Alexandria database"}, "values": {"electron_mass_mₑ": 3.6, "electron_masses_by_direction_mₑ": {"along b": 1.5, "normal to the bc plane": 5.8, "along c": "over 50"}, "electron_density_of_states_mass_mₑ": 5.1, "effective_density_of_conduction_states_at_300_K_per_cm3": 2.9e+20, "conduction_bottom_at": "zone-boundary point k = (0.5, 0.5, 0)", "distance_to_the_next_conduction_band_of_its_spin_eV": 1.36, "distance_to_the_conduction_bottom_of_the_other_spin_eV": 0.0, "hole_mass_mₑ": 4.4, "hole_masses_by_direction_mₑ": {"along a": 2.8, "along b": 3.2, "along c": "over 50"}, "hole_density_of_states_mass_mₑ": 4.7, "effective_density_of_valence_states_at_300_K_per_cm3": 2.6e+20, "valence_top_at": "zone-boundary point k = (0.5, 0.5, 0)", "distance_to_the_next_valence_band_of_its_spin_eV": 0.15, "distance_to_the_valence_top_of_the_other_spin_eV": 0.05}, "ground_state": {"method": "r²SCAN+U", "program": "dft", "energy_above_hull_meV_per_atom": 124, "magnetic_order": "ferrimagnetic", "kind_of_order_is_decided_in_this_method": false}, "notes_on_the_results": {"notes": ["The conduction band comes within 0.02 eV of its bottom at the zone-boundary point k = (0.5, 0.5, 0) too.", "Electrons, whose edge lies at the zone-boundary point k = (0.5, 0.5, 0): 1.54 mₑ along b, 5.77 normal to the bc plane and 60 along c, with a harmonic mean of 3.57. Their band comes within 0.02 eV of that edge at the zone-boundary point k = (0.5, 0.5, 0), where the gap counts as direct. Their density-of-states mass, that of one band with both spins which would hold as many carriers as all their valleys do, is 5.11 mₑ. At the edge's own wavevector, the next band of its spin lies 1.46 eV higher. Among the states within 0.1 eV of the edge, that vertical distance falls to about 1.36 eV. The other spin's edge lies at about the same level.", "Holes, whose edge lies at the zone-boundary point k = (0.5, 0.5, 0): 2.84 mₑ along a, 3.18 along b and 78 along c, with a harmonic mean of 4.42. Their density-of-states mass, that of one band with both spins which would hold as many carriers as all their valleys do, is 4.73 mₑ. At the edge's own wavevector, the next band of its spin lies 0.62 eV lower. Among the states within 0.1 eV of the edge, that vertical distance falls to about 0.15 eV. The other spin's edge lies about 0.05 eV lower.", "The gap of these bands, 0.61 eV, is well under HSE06's, 1.69, but HSE06 can overstate the gaps of such compounds, so either may be the nearer.", "The remaining notes are on the crystal's structure and ground state.", "Started from a learned potential's guess instead, DFT relaxes the crystal into another form, with space group P1 and 11.48 Å³ per atom, which is 6 meV per atom lower, and which the energy above the hull doesn't count.", "The magnetic order is undecided, since most of the net moment is that of Co spins, alone or in chains or layers, on which the other spins' couplings largely cancel, and no order was obtained that differs only in that these alternate."], "on_the_method": {"known_error": "We have no test on magnets or on bands as narrow as its electrons' and holes', whose masses depend strongly on the functional and the U, and whose real carriers often hop as small polarons."}}, "run_times": {"this_property": ["r²SCAN+U single point with band energies, 5 runs (24 atoms, 128 k-points, spin-polarised): from 72 s (bands at 99 k-points) to 3.2 min (bands at 320 k-points) on 16 vCPUs (AMD EPYC), summing to 12 min.", "BoltzTraP2, band interpolation and Boltzmann transport (24 atoms, 6 bands, 614 irreducible k-points): 10 s on 4 vCPUs (AMD EPYC).", "Together these used 3.3 vCPU-hours."]}}